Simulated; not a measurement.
{"formula": "Ba2Pt3AuSn4", "space_group": "P-4m2", "property": "Bader charges", "method": {"name": "r²SCAN, with Bader's analysis of the density", "program": "our DFT code", "known_error": "In our tests on over 100 crystals, our DFT code's and VASP's mean charges of an element differed by 0.01 e in the median, and by about 0.3 e at most, in perchlorates, where our DFT code's match a calculation with all the electrons."}, "notes": ["Sites are numbered by element in the order of the structure's list, and are given only where an element's atoms differ by 0.05 e or more.", "A Bader charge is not an oxidation state: in a salt it's usually smaller, and in an alloy it also counts how the atoms share the space.", "Our own script averages the atoms' charges, and gives any maximum of the density on a bond between two like atoms of a non-metal or metalloid to those atoms.", "Electrons between the atoms, as in an electride, count as an atom's unless the density has a maximum there.", "The values leave out spin–orbit coupling."], "structure": {"cell": {"a": 4.822, "c": 10.621}, "sites": [["Ba", "2g", 0, 0.5, 0.2467], ["Pt", "1a", 0, 0, 0], ["Pt", "2g", 0, 0.5, 0.6205], ["Au", "1b", 0.5, 0.5, 0], ["Sn", "1c", 0.5, 0.5, 0.5], ["Sn", "1d", 0, 0, 0.5], ["Sn", "2g", 0, 0.5, 0.8748]], "relaxed_in": "r²SCAN", "starting_structure": "a calculated one from the Alexandria database"}, "values": {"mean_charges_e": {"Ba": 1.31, "Pt": -1.24, "Au": -0.83, "Sn": 0.48}, "charges_of_unlike_sites_e": {"Pt1": -1.04, "Pt2": -1.34}, "mean_basin_volumes_Å3": {"Ba": 25.7, "Pt": 27.5, "Au": 25.6, "Sn": 21.9}}, "ground_state": {"method": "r²SCAN", "program": "our DFT code", "energy_above_hull_meV_per_atom": 15, "magnetic_order": "none"}, "run_times": {"this_property": ["Our DFT code, r²SCAN single point with Bader charges (10 atoms, 384 k-points): 48 s on 4 vCPUs (AMD EPYC)."]}}